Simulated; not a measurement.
{"formula": "CeAs2P3", "space_group": "P2_1/m", "property": "relaxed structure and formation energy", "method": {"name": "r²SCAN", "program": "dft", "known_error": "On compounds other than oxides and halides in our tests, it missed measured formation enthalpies by 0.06 eV per atom and volumes by 1.6% on average. Its competing phases and elements may have used any of our builds. Put on one zero, their energies agreed within 0.13 meV per atom in nine of ten, but about one magnetic run in fifty ended in another state."}, "notes": ["A learned potential took the relaxation's first steps, and DFT finished it. No distortion of lower symmetry was looked for, except any that an order of spins or orbitals brings, so the crystal may be unstable against one.", "The hull is built from a list of measured and predicted phases of these elements, in the same method. Most of those were relaxed by a learned potential and then loosely by DFT, which in a few left the potential's cell as it was.", "A label such as P1 counts that element's sites, in the structure's order.", "The formation energy is relative to fcc Ce, black As (not its usual form) and black P (measured enthalpies usually start from red P or else from white P, which lies higher).", "Our list of phases has no other structure of this formula, so none was compared.", "r²SCAN leaves the 4f electron of trivalent Ce at the Fermi level, which can make an insulator a metal. A partly filled 4f shell has several states in r²SCAN, and a calculation can end in one that is up to 0.1 eV per atom above the lowest.", "r²SCAN can give a metal moments that are too large, or that the real one lacks, and can choose the wrong order.", "The moment on Ce is the spin alone, without the orbital moment, which opposes the spin and is usually larger."], "caution": "Some of these results are doubtful; see the notes after them.", "structure": {"cell": {"a": 4.926, "b": 9.784, "c": 5.708, "beta": 107.23}, "sites": [["Ce", "2e", 0.0704, 0.25, 0.3833], ["As", "4f", 0.275, 0.551, 0.379], ["P", "2e", 0.2795, 0.25, 0.9308], ["P", "4f", 0.3823, 0.5938, 0.0194]], "relaxed_in": "r²SCAN", "before_relaxation": {"source": "a calculated one, made by putting other elements into a structure from the Materials Project or the Crystallography Open Database and relaxing it with the learned potential PET-OMat", "space_group": "P2_1/m", "cell": {"a": 4.74, "b": 9.806, "c": 5.71, "beta": 108.65}, "sites": [["Ce", "2e", 0.0993, 0.25, 0.3952], ["As", "4f", 0.2646, 0.5585, 0.3779], ["P", "2e", 0.261, 0.25, 0.932], ["P", "4f", 0.3751, 0.5969, 0.0068]]}}, "values": {"formation_energy_eV_per_atom": -0.612, "energy_above_hull_meV_per_atom": 12, "cohesive_energy_eV_per_atom": 3.92, "band_gap_eV": 0.0, "states_at_fermi_level_per_eV_per_atom": 0.04, "unenhanced_sommerfeld_coefficient_mJ_per_K2_per_mol_of_atoms": 0.1, "density_g_per_cm3": 4.84, "volume_Å3_per_atom": 21.9, "magnetic_order": "antiferromagnetic", "kind_of_order_is_decided_in_this_method": false, "net_moment_μB_per_formula_unit": 0.0, "dimensions_of_bonding": 3, "is_polar": false, "nearest_neighbours_Å": {"P–P": 2.22, "As–P": 2.3, "Ce–P": 2.99}, "neighbours": {"Ce": "4 P (1 at 2.99, 1 at 3.05 and 2 at 3.09 Å) and 6 As (2 at 3.11, 2 at 3.15 and 2 at 3.67 Å) [3 more P at 3.97 to 3.99 Å]", "As": "1 P at 2.30 Å, 1 As at 2.45 Å (P–As–As 100°) and 3 Ce (1 at 3.11, 1 at 3.15 and 1 at 3.67 Å)", "P1": "2 P at 2.22 Å (87° apart) and 2 Ce at 2.99 and 3.05 Å", "P2": "2 P at 2.22 Å, 1 As at 2.30 Å and 1 Ce at 3.09 Å"}, "lowest_mixture_of_other_formulas": [{"formula": "CeP5", "space_group": "P2_1/m", "share_of_atoms": 0.6, "formation_energy_eV_per_atom": -0.652, "structure_is_from": "the Materials Project"}, {"formula": "As", "share_of_atoms": 0.267}, {"formula": "CeAs", "space_group": "Fm-3m", "share_of_atoms": 0.133, "formation_energy_eV_per_atom": -1.752, "structure_is_from": "the Materials Project"}], "energy_above_that_mixture_meV_per_atom": 12}, "notes_on_the_results": {"notes": ["The states at the Fermi level are averaged over about 0.1 eV. Its bands overlap so little that this average may be what gives it most of them, so they and the Sommerfeld coefficient are only rough.", "Through its 4 P, Ce shares corners with 2 Ce (Ce–P–Ce 142°). That count leaves out As.", "The magnetic order is undecided, since the lowest states are too close to rank with confidence.", "It has no gap, as the valence and conduction bands overlap, by at least 0.04 eV.", "Its bands, in r²SCAN, touch or overlap only slightly, and that functional can close a real gap."]}, "run_times": {"relaxation_and_ground_state": ["The learned potential PET-MAD, first guess at the structure, which DFT may not use (12 atoms): 13 s on 4 vCPUs (Intel Xeon).", "r²SCAN single point, 6 runs (spin-polarised): from 11 s (12 atoms, 40 k-points) to 57 s (24 atoms, 192 k-points) on 16 vCPUs, summing to 2.9 min.", "r²SCAN single point, 5 runs: from 13 s (12 atoms, 126 k-points, light settings) to 2.6 min (24 atoms, 192 k-points, spin-polarised) on 4 vCPUs, summing to 6.1 min.", "r²SCAN single point (24 atoms, 60 k-points, spin-polarised, light settings): 3 s on one H100 GPU.", "r²SCAN relaxation (12 atoms, 168 k-points, spin-polarised, 9 steps): 61 s on one H100 GPU.", "r²SCAN single point, 6 runs (spin-polarised): from 2.0 min (12 atoms, 120 k-points, light settings) to 12 min (12 atoms, 384 k-points) on 4 vCPUs, summing to 38 min.", "r²SCAN single point, 4 runs (spin-polarised): from 45 s (12 atoms, 120 k-points, light settings) to 3.8 min (24 atoms, 60 k-points, light settings) on 16 vCPUs, summing to 7.5 min.", "r²SCAN single point with band energies, 2 runs (24 atoms, 192 k-points, spin-polarised): 61 s (bands at 25 k-points) and 2.2 min (bands at 127 k-points) on 16 vCPUs (AMD EPYC).", "r²SCAN single point with band energies (24 atoms, 192 k-points, bands at 25 k-points, spin-polarised): 4 s on one H100 GPU.", "Together these used 6.6 vCPU-hours and 69 s of an H100."]}}